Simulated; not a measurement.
{"formula": "Cu3Ag", "space_group": "Pm-3m", "property": "dilute substitutional solute", "of": {"solute": "Si"}, "method": {"name": "r²SCAN supercell, relaxed in a fixed cell and corrected for its strain", "program": "dft", "known_error": "In pure non-magnetic metals, plain r²SCAN missed 22 measured heats of solution by 0.13 eV on average and up to 0.5, 32 changes of volume by 0.6 Å³ and up to 3.8, with transition metals' the worst, and 18 bindings with a vacancy by 0.07 eV and up to 0.2, and all three heats at saturation were 0.3 to 0.7 eV too high; no compound was checked."}, "notes": ["One atom of Si took the place of one of Ag or Cu in a supercell of 64 atoms that repeats every 10.5 Å, and the atoms were relaxed in the fixed cell. Each of two unlike sites was calculated.", "No site between the atoms was calculated. Each relaxation kept its starting symmetry, so a lower form with less would have been missed. Zero-point motion and the entropy of vibrations are left out."], "caution": "The crystal's structure or ground state is in some doubt; see the notes after the results.", "values": {"replaces": "Ag", "heat_of_solution_from_its_element_eV": -0.46, "chemical_potential_of_the_replaced_atom_for_that_heat_from_its_element_eV": 0.0, "heat_of_solution_at_saturation_eV": -0.06, "change_of_volume_Å3_per_solute_atom": -5.0}, "structure": {"cell": {"a": 3.727}, "sites": [["Cu", "3c", 0, 0.5, 0.5], ["Ag", "1a", 0, 0, 0]], "relaxed_in": "r²SCAN", "starting_structure": "an ordered model of a disordered alloy, made by putting other elements into a structure from the Materials Project or the Crystallography Open Database and relaxing it with the learned potential PET-OMat"}, "ground_state": {"method": "r²SCAN", "program": "dft", "energy_above_hull_meV_per_atom": 101, "magnetic_order": "none"}, "notes_on_the_results": {"notes": ["Its heat of solution on Ag is −0.46 eV, counted from Si (space group Fd-3m), so dissolving it gives off heat. That is for the growth of the host that favours the solute most, with a chemical potential, counted from the element at 0 K, of 0.00 eV for Ag, in equilibrium with elemental Cu. It would be 0.21 eV on Cu, in the growth that favours each. At saturation the heat on Ag is −0.06 eV, with chemical potentials, counted from the elements at 0 K, of −0.40 eV for Si and 0.00 eV for Ag, in equilibrium with elemental Ag and solid Cu₄Si from our own calculations. That heat depends on how stable solid Cu₄Si really is, for which only a predicted structure was used. With little or no cost even then, it may dissolve far beyond the dilute limit, or form a compound that isn't listed. The host lies 101 meV per atom above its competing phases, which set the chemical potentials. Its own atoms' are on average that much higher, and one element's may be several times that, which would shift the heats.", "Relaxing moves the nearest atoms: 12 Cu by 0.07 Å inwards on average. By the cell's stress and the host's bulk modulus, each atom of Si would shrink the crystal by 5.0 Å³, or 39% of a mean atom's volume. No moment was put on the solute.", "The remaining notes are on the crystal's structure and ground state.", "Another structure of this formula, one from OQMD in space group P4/nmm, lies 43 meV per atom below the crystal."]}, "run_times": {"this_property": ["Choice of a supercell: 3 s on 16 vCPUs (AMD EPYC).", "r²SCAN single point, 3 runs (4 atoms, 3,456 k-points): 8 to 23 s each on 4 vCPUs (AMD EPYC), summing to 40 s.", "r²SCAN single point, 4 runs (64 atoms): from 40 s (3×3×3 k-mesh, spin-polarised) to 97 s (6×6×6 k-mesh) on 16 vCPUs (AMD EPYC), summing to 4.4 min.", "r²SCAN relaxation in a fixed cell, 4 runs (64 atoms, 3×3×3 k-mesh, 4 steps): 24 to 37 s each on 16 vCPUs (AMD EPYC), summing to 2.0 min.", "Together these used 1.8 vCPU-hours.", "Its runs, timed or not, include those on the perfect crystal, but not any shared ones behind its elements' energies and its competing phases."]}}